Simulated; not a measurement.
{"molecule": "Htfac", "what": "The cross section and rate for the ionisation of trifluoroacetylacetone (enol) by electrons, with its polarisability, in the gas", "formula": "C5H5F3O2", "smiles": "FC(F)(F)/C(O)=C/C(C)=O", "about": "Each species is calculated as one molecule in vacuum, in its lowest form found. Molecules are chosen to fill series, and some have never been made.", "series": ["The ions of β-diketones and their imines, in the gas"], "method": {"structure": "The lowest form found of the neutral, a singlet, from starts that the learned potential OrbMol-v2 proposed. It was relaxed in ωB97X-D3(BJ), in PySCF.", "cross_section": "The binary-encounter-Bethe (BEB) model of Kim and Rudd (Phys. Rev. A 50, 3954), a formula with no fitted constant, on the binding and kinetic energies of Hartree–Fock orbitals from PySCF 2.15.1. Those are in def2-TZVP. The level with the largest share (99%) of the orbital that ωB97X-D3(BJ)'s ion lacks is moved to ωB97M-V's vertical ionisation energy, as is any that lies above that, and the others keep Hartree–Fock's energies, which are often too deep. The rates depend strongly on those levels, so they're rougher than the peak. It's the total over all the ions that a collision gives, but leaves out excitation followed by autoionisation. Orbitals of like energies are listed together.", "on_G₀W₀'s_levels": "The same sum, on ωB97X-D3(BJ)'s orbitals in that basis, with their binding energies from PySCF's G₀W₀ (density-fitted, by analytic continuation), and with no level moved. Each estimates a band of the photoelectron spectrum, without spin–orbit coupling, though beyond about 20 eV a real band often breaks up into satellites. Levels that DFT puts deeper than 40 eV only keep DFT's energies, and are marked so. A level's make-up is Löwdin's, in the free atoms' orbitals.", "dipole_and_polarisability": "ωB97M-V without its VV10 term, in PySCF, with all electrons in x2c-TZVPPall and diffuse functions. The polarisability is the electronic part alone, from the dipole in small static fields."}, "checks_against_measurements": ["On 13 measured peak cross sections of main-group molecules (etchants, CO2 and halides of Si, Ga, Ge and Sn), BEB on Hartree–Fock's levels is off by a mean of 1.54 Å² (20.6%), and it misses the limits that were set beforehand (20% in values, 50% in their differences, and 85% of those with the right sign). Its mean signed error is -9.8%, and its largest is 3.71 Å². Its differences between related molecules are 38% off, and 10 of the 11 that are clearly not zero have the right sign. On those 13, BEB on G₀W₀'s levels is off by 22.7%, and misses the limits too. On 7 more (alcohols, oxides of nitrogen and C2H2), which are too few to judge, the two are off by 12.5% and 20.6%, or 16.1% and 19.5% with a rough value for SiMe4.", "The rates, and the cross sections away from the peak, aren't checked.", "On 240 measured photoelectron bands up to 20 eV, of 50 small closed-shell molecules with no metal (matched in order), G₀W₀ is off by a mean of 0.24 eV (1.6%) and at most 1.0 eV, which passes the limit of 3% that was set beforehand. On 58 measured first bands of closed shells, many with heavy atoms, G₀W₀ is off by a mean of 0.15 eV (1.3%) and at most 0.5 eV, which passes the limit of 3% that was set beforehand. Radicals' aren't checked.", "On 16 measured polarisabilities (of hydrides, halides, three metallocenes and OsO4), ωB97M-V is off by a mean of 0.31 Å³ (3.6%), which passes the limit of 6% that was set beforehand, as do its trends. Its mean signed error is -2.2%, and its largest is 0.93 Å³. Its differences between related molecules are 11% off, and 23 of the 23 that are clearly not zero have the right sign."], "vertical_ionisation_energy_eV": {"ωB97M-V": 9.94, "PBE0-D3(BJ)": 9.91, "r²SCAN-D4": 9.78, "B2GP-PLYP-D3(BJ)": 10.05}, "Hartree–Fock_orbitals_[binding_eV,kinetic_eV,electrons]": [[10.5, 40.1, 2, "moved to the ionisation energy"], [12.2, 62.2, 2], [14.4, 45.9, 2], [15.6, 45.8, 4], [16.4, 45.9, 2], [16.7, 61.0, 2], [17.2, 37.2, 2], [17.2, 51.1, 2], [18.0, 94.5, 2], [18.4, 87.5, 4], [18.8, 59.7, 2], [19.3, 55.1, 2], [19.7, 79.5, 4], [21.5, 61.6, 2], [21.8, 54.8, 2], [22.8, 72.3, 4], [24.5, 61.8, 2], [27.1, 55.3, 2], [28.3, 48.3, 2], [30.1, 49.3, 2], [38.2, 72.4, 2], [39.6, 67.7, 2], [44.8, 105.1, 4], [47.4, 91.1, 2], [307.8, 435.9, 8], [313.7, 436.5, 2], [560.4, 794.4, 4], [717.0, 1013.4, 6]], "BEB_cross_section_Å²": {"10 eV": 0.00632, "12 eV": 0.244, "15 eV": 0.757, "20 eV": 2.49, "30 eV": 6.81, "50 eV": 11.7, "70 eV": 13.5, "100 eV": 14.2, "200 eV": 12.5, "500 eV": 7.96, "1000 eV": 4.99}, "its_peak": {"eV": 100, "Å²": 14.2}, "BEB_rate_coefficient_for_Maxwellian_electrons_m³_per_s": {"kT = 2 eV": {"value": 1.4e-16, "with_the_methods'_highest_and_lowest_ionisation_energies": [1.3e-16, 1.5e-16]}, "kT = 3 eV": {"value": 1.3e-15, "with_the_methods'_highest_and_lowest_ionisation_energies": [1.2e-15, 1.3e-15]}, "kT = 5 eV": {"value": 1e-14, "with_the_methods'_highest_and_lowest_ionisation_energies": [9.9e-15, 1e-14]}, "kT = 10 eV": {"value": 6.7e-14, "with_the_methods'_highest_and_lowest_ionisation_energies": [6.7e-14, 6.8e-14]}}, "on_G₀W₀'s_levels": {"G₀W₀_levels_[binding_eV,kinetic_eV,electrons,make-up]": [[10.1, 45.3, 2, "60% C 2p, 37% O 2p"], [10.7, 64.9, 2, "71% O 2p, 23% C 2p"], [13.4, 48.2, 2, "53% O 2p, 31% C 2p"], [13.9, 63.1, 2, "35% O 2p, 29% C 2p"], [14.4, 47.3, 2, "44% C 2p, 22% O 2p"], [14.8, 62.5, 2, "34% O 2p, 33% F 2p"], [15.1, 58.2, 2, "35% F 2p, 33% C 2p"], [15.5, 94.4, 2, "96% F 2p"], [15.8, 71.4, 6, "53% F 2p, 21% C 2p"], [16.1, 43.1, 2, "50% C 2p"], [17.0, 53.6, 2, "38% C 2p, 33% O 2p"], [17.0, 80.1, 4, "88% F 2p"], [17.4, 48.8, 2, "31% C 2p, 25% O 2p"], [19.2, 56.4, 2, "34% C 2p, 25% F 2p"], [19.5, 60.5, 2, "28% F 2p, 25% C 2p"], [20.5, 76.5, 2, "73% F 2p"], [20.6, 65.2, 2, "46% F 2p, 23% C 2p"], [22.0, 65.6, 2, "40% F 2p, 23% C 2p"], [23.8, 56.4, 2, "30% C 2s, 27% C 2p"], [24.8, 48.0, 2, "42% C 2s, 25% C 2p"], [25.9, 50.2, 2, "51% C 2s, 25% C 2p"], [32.4, 73.2, 2, "58% O 2s"], [33.8, 67.9, 2, "56% O 2s"], [38.4, 105.4, 4, "82% F 2s"], [41.1, 89.3, 2, "68% F 2s, 21% C 2s"], [281.5, 435.4, 8, "99% C 1s", "DFT's"], [287.0, 435.9, 2, "100% C 1s", "DFT's"], [523.9, 793.8, 4, "100% O 1s", "DFT's"], [675.1, 1012.8, 6, "100% F 1s", "DFT's"]], "BEB_cross_section_Å²": {"12 eV": 0.294, "15 eV": 0.971, "20 eV": 3.56, "30 eV": 8.71, "50 eV": 14.1, "70 eV": 16.0, "100 eV": 16.6, "200 eV": 14.4, "500 eV": 9.09, "1000 eV": 5.68}, "its_peak": {"eV": 96, "Å²": 16.6}, "BEB_rate_coefficient_for_Maxwellian_electrons_m³_per_s": {"kT = 2 eV": 1.8e-16, "kT = 3 eV": 1.7e-15, "kT = 5 eV": 1.3e-14, "kT = 10 eV": 8.5e-14}, "agreement": "Its first level, at 10.10 eV, is 2% above ωB97M-V's vertical ionisation energy. Its peak is 17% above that on Hartree–Fock's levels, and its rate at kT = 3 eV is 32% above theirs."}, "in_ωB97M-V": {"dipole_moment_D": 3.39, "mean_polarisability_Å³": 11.1}, "atoms_in_ωB97X-D3(BJ)_Å": "F 0.000 0.000 0.000; C -0.062 -1.342 -0.015; F -0.823 -1.730 1.021; F -0.680 -1.715 -1.146; C 1.326 -1.969 0.077; O 1.283 -3.287 0.031; C 2.458 -1.230 0.201; C 3.745 -1.919 0.296; C 4.992 -1.086 0.442; O 3.807 -3.154 0.257; H 2.242 -3.582 0.104; H 2.404 -0.143 0.235; H 5.875 -1.735 0.497; H 5.083 -0.399 -0.414; H 4.922 -0.469 1.351", "run_times": ["ωB97X-D3(BJ) relaxations of a neutral species, with its vibrations, and its single points in four functionals and with spin–orbit coupling, and its ions at that structure, its Hartree–Fock orbitals and its dipole in small fields, in PySCF (15 atoms): 802 s on 8 vCPUs (AMD EPYC).", "ωB97X-D3(BJ) single points of a neutral and its cation, with the neutral's Hartree–Fock orbitals and G0W0 levels, in PySCF (15 atoms): 180 s on 8 vCPUs (AMD EPYC)."]}